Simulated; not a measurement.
{"formula": "Co3(PO4)2", "space_group": "P2_1/c", "property": "surface energy and band edges", "of": {"face": "(0 0 1)", "termination": "half a plane of Co, with O at 0.40 Å beneath it as cut"}, "method": {"name": "r²SCAN+U (U = 2.3 eV on Co) on a slab", "program": "dft", "known_error": "Magnets with a gap are untested, and on ten faces of other crystals ionisation energies were on average 0.8 eV too low in r²SCAN and 0.4 eV off in HSE06, and up to 1.7 and 1.1 too low. No slab in those tests had a U."}, "notes": ["The slab was started in the crystal's magnetic order, and no other was tried at the face.", "The band edges are the crystal's own, and leave out the face's states in the gap.", "The moments are sizes, for each element's outermost atoms, however deep those lie. Each is within a sphere whose radius is about 0.4 of its atom's shortest bond, so a change in that bond at the face changes the value by that alone.", "The cut leaves half of one plane on each side, and a face that ends in a whole plane can have very different values.", "The cut breaks 11.8 Co–O (2.02 to 2.18 Å) bonds per nm², for the two new faces together.", "The slab is bare and stoichiometric. A learned potential (PET-OMat) chose its cut and starting positions, from which r²SCAN+U relaxed it, with its middle held. A reconstruction may have been missed.", "The remaining notes are on the crystal's structure and ground state.", "In our tests on oxides, the gap in r²SCAN with a U missed measured ones by 0.5 eV on average, and was about as often too wide as too narrow.", "r²SCAN+U can choose the wrong magnetic order, or give one to a crystal that really has none."], "caution": "Some of these results are doubtful; see the notes after them.", "structure": {"cell": {"a": 5.064, "b": 8.371, "c": 8.798, "beta": 120.79}, "sites": [["Co", "2a", 0, 0, 0], ["Co", "4e", 0.0195, 0.1395, 0.6147], ["P", "4e", 0.3425, 0.6944, 0.3027], ["O", "4e", 0.1955, 0.6371, 0.7441], ["O", "4e", 0.1889, 0.5795, 0.1431], ["O", "4e", 0.2767, 0.6432, 0.4472], ["O", "4e", 0.3102, 0.1951, 0.1267]], "relaxed_in": "r²SCAN+U (U = 2.3 eV on Co)", "starting_structure": "a measured one from the Crystallography Open Database", "slab": {"atoms": 156, "thickness_A": 22.7, "surface_cell": {"a": 8.37, "b": 10.13, "gamma": 90.0}}}, "values": {"surface_energy_J_per_m2": 0.76, "ionisation_energy_eV": 6.92, "electron_affinity_eV": 3.31, "gap_at_face_eV": 2.52, "filled_surface_states_above_valence_top_eV": 0.16, "empty_surface_states_below_conduction_bottom_eV": 0.93, "tensile_surface_stress_averaged_over_directions_N_per_m": -1.1, "outer_atoms_move_out_from_slab_middle_A": {"Co": -1.27}, "moment_within_spheres_of_topmost_atoms_μB": {"Co": 2.46}, "their_moment_within_spheres_in_the_crystal_μB": {"Co": 2.65}}, "ground_state": {"method": "r²SCAN+U", "program": "dft", "energy_above_hull_meV_per_atom": 0, "magnetic_order": "antiferromagnetic"}, "notes_on_the_results": {"notes": ["Relaxing moves Co atoms by up to 1.4 Å, so the values are of a face that has rearranged, and may no longer end as it was cut.", "A calculation of the band edges in HSE06 failed.", "In the slab's middle, the orbitals that have a U started from the crystal's own filling. Near its faces they went on from a thinner slab's, which had started from that too. The free atoms were slightly shaken. Some or all of the outer Co ions ended in another filling than the crystal's. The outer ions' other fillings weren't searched, and one may lie lower."]}, "run_times": {"this_property": ["The learned potential PET-OMat, first guess at the structure, which DFT may not use (52 atoms): 14 s on 4 vCPUs (Intel Xeon).", "The learned potential PET-OMat, screening and relaxations of candidate slabs, 6 runs: from 9 s (at most 96 atoms) to 20 min (at most 200 atoms, 12 faces) on 16 vCPUs, summing to 28 min.", "r²SCAN+U relaxation in a fixed cell, 8 runs (spin-polarised): from 2.2 min (52 atoms, 20 k-points, 6 steps) to 22 min (104 atoms, 4 k-points, cell with vacuum, 28 steps) on 16 vCPUs (Intel Xeon), summing to 89 min.", "r²SCAN+U single point, 10 runs (spin-polarised): from 29 s (52 atoms, 20 k-points) to 5.2 min (156 atoms, 6 k-points, cell with vacuum) on 16 vCPUs (Intel Xeon), summing to 26 min.", "r²SCAN+U single point with band energies, 4 runs (spin-polarised): from 23 s (52 atoms, 12 k-points, bands at 1 k-point) to 18 min (156 atoms, 6 k-points, bands at 17 k-points, cell with vacuum) on 16 vCPUs (Intel Xeon), summing to 32 min.", "HSE06 single point (52 atoms, 12 k-points, spin-polarised): 86 s on 16 vCPUs (AMD EPYC).", "HSE06 single point (104 atoms, 2 k-points, spin-polarised, cell with vacuum): 2.5 h on 32 vCPUs (AMD EPYC).", "HSE06 single point, with its SCF unconverged (104 atoms, 4 k-points, spin-polarised, cell with vacuum): 65 min on 32 vCPUs (Intel Xeon).", "HSE06 single point, unfinished (104 atoms, 4 k-points, spin-polarised, cell with vacuum): 20 h on 32 vCPUs (Intel Xeon).", "Together these used 802 vCPU-hours.", "These runs were for 3 cuts of its faces together."]}}